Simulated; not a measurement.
{"formula": "Ba2(BO3)Br", "space_group": "P-3m1", "property": "point defect", "of": {"defect": "Br vacancy"}, "method": {"name": "DD-RSH-CAM supercell at one k-point, with the atoms held where r²SCAN left them after a search in PBEsol, and corrected for its size", "program": "VASP 6.6.1, with our DFT code for the band gap and the permittivities, and pydefect 0.10.1 for the correction", "known_error": "Seven anion vacancies' levels were 0.2 eV from measured ones on average."}, "notes": ["Charges from +1 to −3 were calculated, in a supercell of 56 atoms whose images lie 11.1 Å apart. There, at one mean-value k-point, away from Γ, VASP relaxed eleven defect structures with PBEsol, and then, with r²SCAN, the best at each charge that the defect held. A relaxation stops, often at its first step in the second functional, once it is predicted to gain under 4 meV more in the first or 8 meV in the second, and that gain is counted. One that runs out of steps may have up to 50 meV left. The size correction (after Kumagai and Oba) uses a static permittivity of 7.5 to 9.5 by axis.", "In our tests on nine oxides of Zn, Cd or main-group metals, DD-RSH-CAM's gap was always wider than the measured one, by 0.7 eV on average. So this gap may be too wide, and levels may lie nearer one edge or both than is given.", "The remaining notes are on the crystal's structure and ground state.", "The gap in r²SCAN is typically 20 to 30% too narrow, by our tests."], "caution": "Some of these results are doubtful; see the notes after them.", "structure": {"cell": {"a": 5.527, "c": 11.089}, "sites": [["Ba", "2d", "1/3", "2/3", 0.0733], ["Ba", "2d", "1/3", "2/3", 0.7019], ["B", "2c", 0, 0, 0.1322], ["O", "6i", 0.1449, 0.8551, 0.8681], ["Br", "2d", "1/3", "2/3", 0.3874]], "relaxed_in": "r²SCAN", "starting_structure": "a calculated one from the Open Quantum Materials Database"}, "values": {"host_band_gap_eV": 6.88, "stable_charges": [1, 0, -1], "further_charges_may_be_stable": true, "transition_levels": [{"charges": "+1/0", "above_valence_band_eV": 4.71, "below_conduction_band_eV": 2.17}, {"charges": "0/-1", "above_valence_band_eV": 5.86, "below_conduction_band_eV": 1.02}]}, "ground_state": {"method": "r²SCAN", "program": "our DFT code", "energy_above_hull_meV_per_atom": 0, "magnetic_order": "none"}, "notes_on_the_results": {"notes": ["VASP then ran DD-RSH-CAM on five of the defect's structures and on the perfect cell, with the atoms held. Those are the states that were stable in r²SCAN or might become so, and the hybrid hasn't tested any other charge. The valence-band top is the perfect cell's highest level, moved by r²SCAN's step from its k-point to the true top, and the gap of 6.9 eV is DD-RSH-CAM's by our DFT code. DD-RSH-CAM's share of exact exchange falls from 100% at short range to 32% at long range, which is the inverse of the crystal's electronic permittivity, and is half way between at 0.4 Å.", "A charge of −2 isn't counted, since its last carriers may belong to the host, and stay near the defect only in so small a cell. But it may be a real state of the defect.", "As the Fermi level rises through the gap, the defect's charge seems to go from +1 to 0, then −1, then −2. (+1/0) lies 4.71 eV above the valence-band top and 2.17 eV below the conduction-band bottom. (0/−1) lies 5.86 eV above the valence-band top and 1.02 eV below the conduction-band bottom. (−1/−2) isn't settled, and came out 6.75 eV above the valence-band top and 0.13 eV below the conduction-band bottom.", "Counting from the valence-band top, the study from r²SCAN's energies, in HSE06's gap of 4.9 eV, has (+1/0) at 3.13 eV; (0/−1) at 4.36 eV. That puts (+1/0) 1.76 eV and (0/−1) 0.52 eV below HSE06's conduction-band bottom.", "At a charge of +1, its 5 nearest Ba (at first 3.34 to 3.49 Å away) move about 0.1 Å outwards, its 6 nearest O (at first 3.96 Å away) move about 0.05 Å inwards, and its 3 nearest Br (at first 4.05 Å away) move about 0.1 Å inwards. At a charge of 0, with one unpaired electron and 72% of the atoms' spin on five Ba, its 5 nearest Ba (at first 3.34 to 3.49 Å away) move by under 0.05 Å on average, its 6 nearest O (at first 3.96 Å away) move by under 0.05 Å on average, and its 3 nearest Br (at first 4.05 Å away) move by under 0.05 Å on average. At a charge of −1, its 5 nearest Ba (at first 3.34 to 3.49 Å away) move about 0.1 Å inwards, its 6 nearest O (at first 3.96 Å away) move about 0.05 Å outwards, and its 3 nearest Br (at first 4.05 Å away) move about 0.05 Å outwards. At a charge of −2, with one unpaired electron and 32% of the atoms' spin on two Ba, its 5 nearest Ba (at first 3.34 to 3.49 Å away) move by up to 0.2 Å inwards, its 6 nearest O (at first 3.96 Å away) move about 0.05 Å outwards, and its 3 nearest Br (at first 4.05 Å away) move about 0.15 Å outwards.", "That near the conduction-band bottom, and at so high a charge, (−1/−2) may not lie in the gap at all, given the error of the correction for the cell's size. At a charge of −2 the defect has more electrons than its kind usually holds. The extra electrons may be trapped on the host's atoms beside it, and no run shows whether they would be lower if trapped far away."]}, "run_times": {"this_property": ["Our DFT code, r²SCAN DFPT permittivity and Born charges with their ground state (14 atoms, 36 k-points, further k-points of its own for the field's response): 12 s on 16 vCPUs (AMD EPYC).", "Our DFT code, RPA@r²SCAN dielectric matrix at one q-point with its ground state (14 atoms, 4 k-points, 1,224 empty bands, 150 eV screening cutoff): 26 s on 16 vCPUs (Intel Xeon).", "Our DFT code, DD-RSH-CAM single point (14 atoms, 36 k-points): 50 s on 16 vCPUs (Intel Xeon).", "Our DFT code, DD-RSH-CAM's screened stand-in single point with band energies (14 atoms, 36 k-points, bands at 1 k-point): 41 s on 16 vCPUs (Intel Xeon).", "Our DFT code, r²SCAN single point (14 atoms, 36 k-points): 6 s on 4 vCPUs (Intel Xeon).", "Our DFT code, HSE06 single point with band energies (14 atoms, 36 k-points, bands at 1 k-point): 27 s on 16 vCPUs (Intel Xeon).", "Our DFT code, r²SCAN single point with band energies (14 atoms, 81 k-points, bands at 4 k-points): 6 s on 4 vCPUs (Intel Xeon).", "Our DFT code, r²SCAN DFPT Γ-point phonons, permittivity and Born charges with their ground state (14 atoms, 36 k-points, further k-points of its own for the field's response): 22 s on 16 vCPUs (AMD EPYC).", "pydefect, finite-size charge corrections, 16 runs: 2 to 4 s each on 4 vCPUs, summing to 44 s.", "Its runs, timed or not, include those on the perfect crystal, and the semilocal search for the defect's structures."]}}